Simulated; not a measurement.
{"formula": "Hf3ZrAl8", "space_group": "R3m", "property": "Bader charges", "method": {"name": "r²SCAN, with Bader's analysis of the density", "program": "our DFT code", "known_error": "In our tests on over 100 crystals, our DFT code's and VASP's mean charges of an element differed by 0.01 e in the median, and by about 0.3 e at most, in perchlorates, where our DFT code's match a calculation with all the electrons."}, "notes": ["A Bader charge is not an oxidation state: in a salt it's usually smaller, and in an alloy it also counts how the atoms share the space.", "Our own script averages the atoms' charges, and gives any maximum of the density on a bond between two like atoms of a non-metal or metalloid to those atoms.", "Electrons between the atoms, as in an electride, count as an atom's unless the density has a maximum there.", "The values leave out spin–orbit coupling."], "values": {"mean_charges_e": {"Hf": 0.85, "Zr": 0.96, "Al": -0.44}, "mean_basin_volumes_Å3": {"Hf": 17.9, "Zr": 17.1, "Al": 17.0}}, "structure": {"cell": {"a": 5.269, "c": 25.788}, "sites": [["Hf", "3a", 0, 0, 0], ["Hf", "3a", 0, 0, 0.1249], ["Hf", "3a", 0, 0, 0.4993], ["Zr", "3a", 0, 0, 0.625], ["Al", "3a", 0, 0, 0.3124], ["Al", "3a", 0, 0, 0.8123], ["Al", "9b", 0.1665, 0.8335, 0.3958], ["Al", "9b", 0.1667, 0.8333, 0.8954]], "relaxed_in": "r²SCAN", "starting_structure": "a calculated one from the Alexandria database"}, "ground_state": {"method": "r²SCAN", "program": "our DFT code", "energy_above_hull_meV_per_atom": 5, "magnetic_order": "none"}, "run_times": {"this_property": ["Our DFT code, r²SCAN single point with Bader charges (12 atoms, 500 k-points): 46 s on 4 vCPUs (AMD EPYC)."]}}